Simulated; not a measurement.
{"formula": "AuZn8", "space_group": "I4/mmm", "property": "orbital make-up of the electronic states", "method": {"name": "r²SCAN, with Löwdin's projections of the states", "program": "our DFT code", "known_error": "In our tests on 61 crystals, our DFT code and VASP agreed within 0.05 eV on a centre and 1 point on a share nine times in ten, but another choice of orbitals often changes a share by 10 to 60% of itself, and typically moves a centre by 0.1 eV, or by 0.3 for an early metal's d and 0.7 for a metal's p."}, "notes": ["Our DFT code projects the states on free atoms' orbitals, made orthogonal by Löwdin's method, and our own script averages over energy, so counts and shares are approximate.", "A shell's centre is the mean energy of the middle 80% of its filled states, over all its element's atoms, and its marks are the means around their 10% and 90% points. Its count includes its share of the bonds, so a formally empty shell has one too.", "In our tests against measurement (in arXiv:1505.05245 and arXiv:2007.11150), r²SCAN put the d states of Zn and Cd 1.6 to 3.2 eV too high.", "Energies are from the Fermi level, and states are counted down to −12 eV, or −17 for Zn 3d. A shell may have gaps between its marks, so its centre is a mean and needn't be a level. Weight in a distant band can pull a mark far out, and the centre too.", "Densities of states are of both spins, and are converged to about 5%, except beside narrow peaks and in dips. Those at the Fermi level are averaged over about 0.1 eV, so beside a steep edge they take in its tail.", "These states are calculated without spin–orbit coupling, which would split Au 5d."], "caution": "Some of these results are doubtful; see the notes after them.", "structure": {"cell": {"a": 8.213, "c": 3.872}, "sites": [["Au", "2a", 0, 0, 0], ["Zn", "8h", 0.3298, 0.3298, 0], ["Zn", "8i", 0.3366, 0, 0]], "relaxed_in": "r²SCAN", "starting_structure": "a calculated one from the Alexandria database"}, "values": {"filled_shells": {"Au 5d": {"electrons_per_atom": 9.8, "centre_eV": -5.52, "lower_mark_eV": -7.5, "upper_mark_eV": -4.2}, "Zn 3d": {"electrons_per_atom": 10.0, "centre_eV": -8.02, "lower_mark_eV": -8.7, "upper_mark_eV": -7.4}}, "states_at_the_fermi_level_per_eV_per_atom": 0.3, "mean_states_per_eV_per_atom_in_ranges_from_the_fermi_level": {"−1.5 to 0 eV": 0.25, "−0.3 to 0 eV": 0.29, "0 to 0.3 eV": 0.31, "0 to 1.5 eV": 0.28}, "shares_at_the_fermi_level_percent": {"Au 5d": 3, "Zn 3d": 3, "the rest": 94}, "states_at_the_fermi_level_per_eV_per_atom_of_its_element": {"Au 5d": 0.087, "Zn 3d": 0.01}}, "ground_state": {"method": "r²SCAN", "program": "our DFT code", "energy_above_hull_meV_per_atom": 47, "magnetic_order": "none"}, "notes_on_the_results": {"notes": ["Within 1.5 eV of the Fermi level the density of states, per eV and atom and averaged over about 0.1 eV, is highest (0.32) at +0.20 eV. Within 1.5 eV of the Fermi level it is lowest (0.23) at −0.95 eV.", "The rest of the states lies in shells that aren't named, such as most elements' outer s, or in no orbital, as between the atoms. At the Fermi level it is so large that the named shells are a poor description. Most metals' empty p shells aren't projected on, so their neighbours' counts and shares take in part of that weight."]}, "run_times": {"this_property": ["Our DFT code, r²SCAN single point with density of states (9 atoms, 10×10×10 k-mesh, 19×19×19 k-mesh for the density of states): 32 s on 16 vCPUs (AMD EPYC)."]}}